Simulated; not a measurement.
{"material": "amorphous La₅₀Ta₁₉Hf₁₇Bi₁₄ oxide", "nominal_atomic_percent": {"Bi": 5.05, "Hf": 6.13, "La": 18.02, "O": 63.96, "Ta": 6.85}, "how_its_cells_were_made": "The learned potential PET-MAD-S 1.6 cooled 6 melts of about 100 atoms (starting temperature 3600 to 4300 K) at 79 to 95 K/ps, with its pressure corrected to DFT's, to 45% of their starting temperature, and then to 300 K in a few ps. VASP, in r²SCAN+rVV10 without spin, then relaxed each glass's atoms and volume at 0 K. Springs kept the hot anions from pairing. So fast a quench leaves more disorder than a real glass has, and the composition may really crystallise or unmix.", "cell": "Number 1 of 6. One cell's values scatter about the glass's.", "atoms_in_the_cell": {"Bi": 5, "Hf": 6, "La": 18, "O": 64, "Ta": 7}, "structure": {"method": "A learned potential's quench, last relaxed in r²SCAN+rVV10 by our DFT code.", "cubic_cell_side_angstrom": 11.583, "positions_angstrom": {"Bi": [[8.71, 8.22, 5.76], [1.06, 11.23, 1.55], [3.3, 4.92, 8.77], [10.39, 8.8, 0.75], [7.01, 4.47, 8.87]], "Hf": [[2.14, 8.21, 7.72], [10.93, 9.31, 8.85], [8.12, 2.35, 0.2], [9.62, 4.26, 6.68], [0.68, 5.94, 1.78], [2.99, 4.44, 3.6]], "La": [[3.24, 11.06, 9.26], [9.01, 5.42, 2.84], [11.01, 5.73, 9.63], [1.62, 3.11, 0.14], [1.74, 10.91, 5.35], [4.55, 0.69, 2.64], [0.69, 6.05, 5.78], [6.07, 5.7, 5.46], [9.63, 0.27, 6.35], [5.86, 10.33, 5.93], [5.61, 7.95, 8.71], [11.43, 2.55, 3.95], [2.98, 8.1, 3.41], [6.42, 8.39, 2.66], [5.76, 4.16, 1.54], [7.09, 10.42, 11.02], [8.15, 0.14, 2.82], [0.81, 2.49, 8.01]], "O": [[8.26, 8.54, 0.88], [10.73, 0.64, 8.54], [10.54, 2.47, 6.38], [0.32, 5.09, 0.07], [8.11, 10.03, 4.77], [10.01, 5.33, 5.14], [11.13, 4.44, 2.67], [10.9, 8.0, 10.49], [2.62, 6.31, 7.25], [4.75, 9.3, 10.58], [9.77, 9.68, 7.31], [4.88, 9.18, 4.26], [6.64, 10.53, 8.35], [7.98, 0.97, 9.77], [8.26, 3.89, 1.32], [2.34, 4.64, 1.77], [9.86, 10.39, 10.34], [2.17, 0.83, 7.11], [6.88, 6.34, 1.47], [1.21, 9.94, 8.51], [2.95, 1.82, 9.63], [6.32, 0.8, 4.34], [5.39, 0.43, 10.13], [1.26, 1.62, 2.18], [2.39, 10.21, 11.53], [7.47, 8.32, 10.03], [3.86, 9.31, 7.6], [2.96, 3.41, 7.24], [6.94, 4.0, 3.85], [7.62, 3.8, 6.41], [2.46, 10.55, 3.0], [10.56, 7.11, 2.01], [8.93, 5.39, 8.21], [5.48, 2.54, 8.64], [9.06, 5.91, 11.08], [1.43, 4.19, 9.51], [7.65, 7.01, 4.19], [9.17, 0.56, 0.62], [11.33, 0.15, 4.69], [0.13, 7.58, 8.0], [0.44, 0.84, 11.06], [11.43, 4.68, 7.46], [6.79, 8.11, 6.61], [4.36, 8.08, 1.38], [5.2, 2.96, 5.72], [4.27, 3.06, 2.97], [7.4, 1.19, 6.78], [4.35, 5.91, 3.91], [1.6, 3.75, 4.86], [4.79, 0.46, 7.37], [9.87, 2.61, 10.57], [3.9, 1.44, 0.56], [1.74, 8.52, 5.73], [6.83, 1.67, 1.67], [1.75, 7.72, 1.12], [6.38, 3.04, 11.04], [6.23, 6.0, 10.35], [6.44, 10.55, 1.79], [3.5, 0.93, 4.9], [8.78, 1.92, 4.35], [5.67, 5.64, 7.74], [2.84, 7.61, 9.81], [3.93, 3.95, 11.13], [1.62, 6.25, 3.67]], "Ta": [[7.04, 2.5, 5.01], [4.57, 2.25, 10.57], [10.29, 0.74, 10.38], [3.18, 8.48, 11.51], [3.84, 1.86, 6.51], [7.6, 6.9, 11.34], [6.56, 0.84, 8.5]]}}, "density": {"method": "The volume that VASP's r²SCAN+rVV10 gave after the learned potential's quench.", "known_error": "It was 4% from the measured density (root mean square) in 45 oxide glasses and dense films.", "g_per_cm3": 7.38}, "thermal_conductivity": {"method": "Calculated by the harmonic theory of Allen and Feldman, in r²SCAN+rVV10 without spin, by our plane-wave PAW DFT code. That relaxed the cell's atoms again at its volume, to 0.003 eV/Å, and found its force constants by perturbation theory, at 500 eV and Γ. They were interpolated to 4×4×4 wavevectors, with the long-ranged forces of the Born charges. A mode's diffusivity sums its couplings to the others by the heat flux, and we gave that sum's delta function a Gaussian's standard deviation of 0.9 meV, which is four spacings of the lower half of the modes. The modes have Bose–Einstein statistics, and the structure is frozen at every temperature. Anharmonicity, the long free paths of sound waves, any electrons' heat and a film's interfaces are left out.", "known_error": "It usually reads low, and it failed its check on films. For about 55 bulk oxide glasses at room temperature, it gave a median 0.8 of the measured value, and 0.65 to 1.1 for eight in ten. About a quarter of those were measured as diffusivities, which we multiplied by our own heat capacities. For 19 oxide and nitride films the median was 0.8 too, but that range was 0.5 to 1.6, and it predicted the changes between one laboratory's films no better than assuming none. In–Zn and In–Ga–Zn oxides read 0.45 to 0.75, and no oxide of Hf or Zr could be checked. Other temperatures are nearly unchecked, and the cold values can be much lower still, as Si₃N₄'s was at 100 K.", "cautions": ["Some of these results are doubtful; see the notes after them."], "at_300_k_w_per_m_k": 0.678, "along_x_y_and_z_at_300_k_w_per_m_k": [0.626, 0.68, 0.728], "by_temperature_w_per_m_k": {"100 K": 0.38, "150 K": 0.497, "200 K": 0.58, "250 K": 0.638, "300 K": 0.678, "400 K": 0.727, "500 K": 0.753, "600 K": 0.768}, "notes_on_the_results": {"cautions": ["In this cell, some interpolated modes away from Γ are imaginary, and are left out."]}}, "dielectric_response": {"method": "Perturbation theory in r²SCAN+rVV10 by our DFT code, on a shifted 2×2×2 mesh, with the ions' part from the harmonic modes at Γ. One soft mode can dominate that part in a cell.", "known_error": "These weren't themselves checked against measurements. In 356 oxide cells both constants were a median 2% above those of a method in VASP, whose static constant erred by about 25% against measured oxides. That one was 1.6 to 1.8 times too high for five of nine films with much La or Zr, and only 0.4 to 0.6 of the four highest measured constants, those of Nb₂O₅, SrTa₂O₆, LaLuO₃ and a bismuth borate.", "electronic_dielectric_constant": 4.35, "static_dielectric_constant": 21.3, "mean_born_charges_e": {"Bi": 3.85, "Hf": 4.65, "La": 4.24, "O": -2.54, "Ta": 5.54}}, "run_times": ["r²SCAN+rVV10 relaxation, perturbation theory with a field and Allen–Feldman sums in our DFT code (100 atoms): 857 s on 16 vCPUs (AMD EPYC)."]}